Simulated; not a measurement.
{"material": "amorphous Ge₄₃S₄₀Te₁₇", "nominal_atomic_percent": {"Ge": 43.0, "S": 40.0, "Te": 17.0}, "how_its_cells_were_made": "A learned potential (a NEP) cooled 6 melts of about 100 atoms (starting temperature 1200 K) at 0.7 K/ps, under 0.3 GPa, and another, PET-MAD, annealed them. VASP, in r²SCAN+rVV10 without spin, then relaxed each glass's atoms and volume at 0 K. The melts were cooled under a load, which was chosen to bring six trial glasses near their measured densities. So fast a quench leaves more disorder than a real glass has, and the composition may really crystallise or unmix.", "cell": "Number 6 of 6. One cell's values scatter about the glass's.", "atoms_in_the_cell": {"Ge": 43, "S": 40, "Te": 17}, "structure": {"method": "A learned potential's quench, last relaxed in r²SCAN+rVV10 by our DFT code.", "cubic_cell_side_angstrom": 13.977, "positions_angstrom": {"Ge": [[3.54, 7.21, 9.36], [0.52, 6.61, 7.55], [12.87, 7.82, 6.13], [1.45, 4.47, 6.89], [2.29, 2.9, 3.42], [10.18, 1.09, 0.64], [0.13, 11.49, 4.58], [7.17, 0.9, 12.94], [7.42, 7.09, 0.78], [4.86, 4.89, 7.16], [13.77, 1.47, 1.37], [3.67, 11.21, 3.69], [2.55, 10.54, 10.81], [7.12, 11.96, 3.97], [10.61, 8.73, 1.45], [12.9, 7.98, 0.84], [10.4, 3.64, 8.0], [9.7, 3.58, 12.22], [4.24, 5.33, 4.81], [9.37, 6.8, 6.86], [8.35, 1.7, 9.58], [0.15, 4.5, 0.86], [8.69, 9.28, 6.18], [9.87, 9.65, 12.05], [7.02, 3.79, 6.8], [8.51, 0.78, 2.35], [12.2, 12.53, 11.57], [13.21, 10.17, 12.1], [0.69, 0.38, 6.83], [3.48, 7.95, 1.73], [1.32, 13.36, 9.06], [3.83, 7.34, 12.46], [5.53, 13.68, 11.32], [2.02, 12.95, 3.97], [5.6, 4.21, 13.37], [13.0, 9.26, 4.06], [8.01, 11.8, 7.8], [7.9, 6.87, 12.4], [12.71, 11.21, 7.41], [3.33, 13.81, 12.62], [7.87, 1.56, 6.0], [5.59, 8.65, 5.61], [8.44, 12.9, 10.09]], "S": [[9.0, 12.68, 3.02], [9.68, 11.33, 6.37], [5.5, 6.59, 8.49], [9.6, 10.33, 0.19], [2.98, 11.83, 9.04], [2.64, 5.96, 10.88], [2.54, 0.47, 5.58], [13.04, 6.07, 13.65], [2.69, 11.57, 12.75], [13.87, 7.59, 2.81], [6.63, 5.07, 1.25], [13.93, 2.69, 13.47], [4.74, 7.24, 3.72], [3.17, 3.69, 8.04], [5.87, 6.01, 11.78], [0.88, 10.85, 6.62], [10.98, 9.91, 3.32], [11.71, 8.45, 11.9], [0.1, 9.75, 0.17], [6.74, 11.79, 11.16], [0.72, 9.32, 10.6], [1.94, 5.13, 4.76], [13.16, 12.57, 9.32], [9.25, 0.02, 12.9], [9.28, 7.03, 2.03], [4.31, 10.62, 5.71], [7.4, 9.68, 4.2], [10.29, 11.34, 10.6], [8.13, 8.68, 11.09], [10.4, 3.3, 0.35], [8.77, 2.22, 4.02], [4.31, 9.01, 10.61], [2.39, 9.87, 2.56], [9.67, 5.72, 11.63], [7.48, 3.03, 12.04], [7.11, 9.75, 7.83], [9.57, 1.22, 7.45], [2.29, 8.0, 7.72], [8.16, 4.12, 8.74], [6.65, 1.3, 1.14]], "Te": [[13.54, 2.72, 7.11], [2.68, 4.65, 1.31], [6.31, 13.34, 6.15], [5.67, 1.08, 9.08], [12.18, 13.46, 1.1], [13.04, 3.4, 3.0], [11.77, 8.71, 8.35], [5.01, 3.08, 3.85], [2.15, 0.33, 1.71], [7.75, 5.55, 5.05], [11.23, 6.13, 5.1], [1.65, 1.08, 10.92], [12.53, 13.45, 5.52], [11.31, 2.62, 10.44], [12.71, 6.21, 9.37], [5.84, 9.1, 0.77], [5.35, 12.42, 2.18]]}}, "density": {"method": "The volume that VASP's r²SCAN+rVV10 gave after the learned potential's quench.", "known_error": "It was about 4% under the measured density in 32 chalcogenide glasses and films.", "g_per_cm3": 4.0}, "thermal_conductivity": {"method": "Calculated by the harmonic theory of Allen and Feldman, in r²SCAN+rVV10 without spin, by our plane-wave PAW DFT code. That relaxed the cell's atoms again at its volume, to 0.003 eV/Å, and found its force constants by perturbation theory, at 300 eV and Γ. They were interpolated to 4×4×4 wavevectors, with the long-ranged forces of the Born charges. A mode's diffusivity sums its couplings to the others by the heat flux, and we gave that sum's delta function a Gaussian's standard deviation of 0.51 meV, which is four spacings of the lower half of the modes. The modes have Bose–Einstein statistics, and the structure is frozen at every temperature. Anharmonicity, the long free paths of sound waves, any electrons' heat and a film's interfaces are left out.", "known_error": "It usually reads low, and it failed its check on changes. For about 35 chalcogenide glasses and films at room temperature, it gave a median of about 0.75 of the measured value, and 0.6 to 1.15 for eight in ten. Most bulk selenides read about 0.7, as did Ge₂Sb₂Te₅, the best-measured film, while one laboratory's films and two Te-rich glasses mostly read high. It followed the changes among bulk Ge–Ga–Se glasses, but among like tellurides it did worse than assuming none. Other temperatures are unchecked, and many such glasses soften or crystallise below 600 K.", "at_300_k_w_per_m_k": 0.185, "along_x_y_and_z_at_300_k_w_per_m_k": [0.176, 0.196, 0.184], "by_temperature_w_per_m_k": {"100 K": 0.159, "150 K": 0.173, "200 K": 0.179, "250 K": 0.183, "300 K": 0.185, "400 K": 0.188, "500 K": 0.189, "600 K": 0.189}}, "dielectric_response": {"method": "Perturbation theory in r²SCAN+rVV10 by our DFT code, on one shifted k-point, with the ions' part from the harmonic modes at Γ. One soft mode can dominate that part in a cell.", "known_error": "These weren't checked against measurements, and defect levels in a quenched cell's gap can inflate them. In 99 chalcogenide cells the electronic constant was a median 6% above that of a method in VASP, and the static one 9%. In this cell, the program warned that the k-points may be too few for this response.", "electronic_dielectric_constant": 8.83, "static_dielectric_constant": 14.0, "mean_born_charges_e": {"Ge": 2.25, "S": -1.9, "Te": -1.22}}, "run_times": ["r²SCAN+rVV10 relaxation, perturbation theory with a field and Allen–Feldman sums in our DFT code (100 atoms): 773 s on 16 vCPUs (AMD EPYC)."]}